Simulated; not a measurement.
{"formula": "GaV4S8", "space_group": "F-43m", "property": "magnetic moments under pressure", "method": {"name": "r²SCAN, from cells of slightly less and more volume with the shape and atoms relaxed, at 0 K", "program": "dft", "known_error": "In our tests of r²SCAN on three strongly magnetic metals, the net moment's fall with pressure was within 12% of the measured one in two of them, but three times too small in YFe₂, and in 29 crystals whose d ln m/d ln V was 1 or more, another meta-GGA found no magnetic order in half, and typically differed by a factor of two in the rest."}, "notes": ["The remaining notes are on the crystal's structure and ground state.", "Without a U, r²SCAN can turn an insulating sulfide or selenide with moments into a metal, as r²SCAN did GaV₄S₈ in our tests, though most such metals had no gap in HSE06 either.", "r²SCAN can give a metal moments that are too large, or that the real one lacks, and can choose the wrong order."], "caution": "The crystal's structure or ground state is in some doubt; see the notes after the results.", "structure": {"cell": {"a": 9.703}, "sites": [["Ga", "4a", 0, 0, 0], ["V", "16e", 0.3938, 0.3938, 0.3938], ["S", "16e", 0.1357, 0.1357, 0.1357], ["S", "16e", 0.6284, 0.6284, 0.6284]], "relaxed_in": "r²SCAN", "starting_structure": "a measured one from the Crystallography Open Database"}, "values": {"log_moment_slope_with_log_volume": 0.31, "hydrostatic_bulk_modulus_GPa": 81.3}, "measured": ["The measured bulk modulus is 116.3 GPa, at room temperature, by x-ray diffraction under pressure, on a single crystal (Wang et al., The Journal of Physical Chemistry C, 2021).", "A bulk modulus that is fitted to volumes under pressure depends on how fast the fit lets it rise with pressure, and can be off by several per cent. At room temperature it also tends to lie below its value at 0 K."], "ground_state": {"method": "r²SCAN", "program": "dft", "energy_above_hull_meV_per_atom": 0, "magnetic_order": "ferromagnetic"}, "notes_on_the_results": {"notes": ["With 2% less and more volume (steps of 0.02 in ln V), and the shape and atoms relaxed, in the same magnetic order, the pressure changes by +1.71 and −1.54 GPa, which is a bulk modulus of 81.3 GPa.", "The integral of the spin density's size, which is 0.51 μB per atom, changes by −0.67% when squeezed and by +0.58% when stretched, so d ln m/d ln V is 0.31. The net moment doesn't change.", "The remaining notes are on the crystal's structure and ground state.", "The V ions lie on a symmetry axis and, by a rough count from the net moment, may have their d level partly filled, and no run started from a Jahn–Teller distortion that alternates from ion to ion. So r²SCAN could have missed a gap that needs such a distortion, or an order of the orbitals or charges."]}, "run_times": {"this_property": ["r²SCAN relaxation in a fixed cell, 3 runs (13 atoms, 7×7×7 k-mesh, spin-polarised): from 18 s (3 steps) to 25 s (4 steps) on 16 vCPUs (AMD EPYC), summing to 63 s."]}}